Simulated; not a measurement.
{"formula": "Pa", "space_group": "I4/mmm", "property": "surface energy and work function", "of": {"face": "(1 0 0)", "termination": "Pa, with Pa at 1.96 Å beneath it as cut"}, "method": {"name": "r²SCAN on a slab", "program": "dft", "known_error": "In our r²SCAN tests, work functions were 0.2 eV too low on average and up to 0.7 (37 faces of 16 crystals), and five elements' mean surface energies within 21% of measurement; compounds' are untested."}, "notes": ["The slab has no spin, so any moment that Pa would take up at the face is left out.", "The surface stress is rough: in our test on one face of a metal, it went from 0.8 to 1.9 N/m with the mesh and the thickness.", "The cut breaks 32.1 Pa–Pa (3.20 Å) bonds per nm², for the two new faces together.", "The slab is bare and stoichiometric. A learned potential (PET-OMat) chose its cut and starting positions, from which r²SCAN relaxed it. A reconstruction may have been missed, and no other thickness was tried.", "The values leave out spin–orbit coupling.", "The remaining notes are on the crystal's structure and ground state.", "DFT can miss strong correlation in the 5f bands of protactinium, so the real states at the Fermi level may be quite different."], "structure": {"cell": {"a": 3.927, "c": 3.175}, "sites": [["Pa", "2a", 0, 0, 0]], "relaxed_in": "r²SCAN", "starting_structure": "a measured one from the Crystallography Open Database", "slab": {"atoms": 8, "thickness_A": 15.7, "surface_cell": {"a": 3.17, "b": 3.93, "gamma": 90.0}}}, "values": {"surface_energy_J_per_m2": 1.85, "work_function_eV": 3.11, "tensile_surface_stress_averaged_over_directions_N_per_m": 1.5, "outer_atoms_move_out_from_slab_middle_A": {"Pa": -0.19}}, "ground_state": {"method": "r²SCAN", "program": "dft", "energy_above_hull_meV_per_atom": 0, "magnetic_order": "none"}, "notes_on_the_results": {"notes": ["Another cut of this face gives 1.85 J/m²."]}, "run_times": {"this_property": ["The learned potential PET-OMat, screening and relaxations of candidate slabs, 3 runs (at most 112 atoms): from 14 s (1 face) to 77 s (12 faces) on 16 vCPUs (AMD EPYC), summing to 1.9 min.", "r²SCAN relaxation in a fixed cell (6 atoms, 144 k-points, cell with vacuum, 4 steps): 32 s on 4 vCPUs (AMD EPYC).", "r²SCAN relaxation in a fixed cell, 3 runs (cell with vacuum): from 11 s (6 atoms, 144 k-points, 4 steps) to 37 s (16 atoms, 60 k-points, 5 steps) on 16 vCPUs (AMD EPYC), summing to 65 s.", "r²SCAN single point, 7 runs: from 20 s (1 atom, 7,776 k-points) to 55 s (8 atoms, 252 k-points, cell with vacuum) on 4 vCPUs (AMD EPYC), summing to 4.4 min.", "r²SCAN single point (16 atoms, 126 k-points, cell with vacuum): 36 s on 16 vCPUs (AMD EPYC).", "Together these used 77 vCPU-minutes.", "These runs were for 4 cuts of its faces together."]}}